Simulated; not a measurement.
{"formula": "K3Pu3SbS8", "space_group": "R-3m", "property": "band gap", "method": {"name": "HSE06, without phonons or spin–orbit coupling", "program": "dft"}, "notes": ["HSE06 exaggerates a metal's splitting of the spins, and can make a half-metal of one that really has no such gap, or no moments.", "The calculation keeps the crystal's symmetry, so it could miss a gap that needs orbitals or charges to order, or atoms to pair.", "The remaining notes are on the crystal's structure and ground state.", "A partly filled 5f shell has several states in r²SCAN, and a calculation can end in one that is up to 0.1 eV per atom above the lowest, with another gap and another ranking of the magnetic orders.", "r²SCAN+rVV10 can give a metal moments that are too large, or that the real one lacks, and can choose the wrong order."], "caution": "Some of these results are doubtful; see the notes after them.", "structure": {"cell": {"a": 8.143, "c": 21.798}, "sites": [["K", "9d", 0.5, 0, 0.5], ["Pu", "9e", 0.5, 0, 0], ["Sb", "3a", 0, 0, 0], ["S", "6c", 0, 0, 0.2646], ["S", "18h", 0.1674, 0.8326, 0.6008]], "relaxed_in": "r²SCAN+rVV10", "starting_structure": "a calculated one from the Alexandria database"}, "values": {"band_gap_eV": 0.0, "gap_of_one_spin_eV": 2.85}, "ground_state": {"method": "r²SCAN+rVV10", "program": "dft", "energy_above_hull_meV_per_atom": 16, "band_gap_eV": 0.0, "band_gap_with_spin_orbit_eV": 0.0, "magnetic_order": "ferromagnetic", "kind_of_order_is_decided_in_this_method": false}, "notes_on_the_results": {"notes": ["The bands touch, cross or nearly do, so any gap is under 0.05 eV.", "The band edges aren't followed once the gap has closed, so how far the bands overlap or have crossed is unknown.", "It is a half-metal in HSE06: the minority spin has a gap of 2.85 eV, with the Fermi level about 0.4 eV above the gap's lower edge.", "HSE06's state is the lower of two that were found with the d or f orbitals filled differently, by 5 meV per atom.", "In r²SCAN+rVV10 it is a half-metal too.", "The remaining notes are on the crystal's structure and ground state.", "The ground state's moments on plutonium are the spins alone, without the orbital moments that spin–orbit coupling brings. The real moments on plutonium, and their order, may be quite different, or they may vanish.", "The magnetic order is undecided, since the lowest states are too close to rank with confidence.", "The ground state's Fermi level lies less than 0.1 eV below a gap of about 0.4 eV, with 1 hole between them for every 15 atoms. r²SCAN puts the filled 5f levels of plutonium too high and the empty ones too low, which can close a gap, and then makes its magnetic order unreliable."], "on_the_method": {"known_error": "In our tests HSE06 and r²SCAN disagreed on which magnets are half-metals, as on Co₂MnSi and Co₂FeSi, and we have no test of one spin's gap against measurement."}}, "run_times": {"this_property": ["HSE06 single point with band energies (15 atoms, 50 k-points, bands at 5 k-points, spin-polarised): 10 min on 16 vCPUs (AMD EPYC).", "HSE06 single point with band energies, 3 runs (15 atoms, 50 k-points, spin-polarised): from 14 min (bands at 5 k-points) to 22 min (bands at 18 k-points) on 32 vCPUs (AMD EPYC), summing to 55 min.", "PBEsol+U single point, 2 runs (15 atoms, 9 k-points, spin-polarised): 20 to 29 s each on 4 vCPUs (Intel Xeon).", "PBEsol+U search for the lowest filling of the orbitals (15 atoms, 9 k-points, spin-polarised, light settings): 65 s on 4 vCPUs (AMD EPYC).", "Together these used 32 vCPU-hours."]}}